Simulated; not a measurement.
{"formula": "Sr4N2ClF", "space_group": "R-3m", "property": "relaxed structure and formation energy", "method": {"name": "r²SCAN", "program": "dft", "known_error": "On compounds other than oxides and halides in our tests, it missed measured formation enthalpies by 0.06 eV per atom and volumes by 1.6% on average. Its competing phases and elements may have used any of our builds. Put on one zero, their energies agreed within 0.13 meV per atom in nine of ten, but about one magnetic run in fifty ended in another state."}, "notes": ["A learned potential took the relaxation's first steps, and DFT finished it. No distortion of lower symmetry was looked for, except any that an order of spins or orbitals brings, so the crystal may be unstable against one.", "The hull is built from a list of measured and predicted phases of these elements, in the same method. Most of those were relaxed by a learned potential and then loosely by DFT, which in a few left the potential's cell as it was.", "A label such as Sr1 counts that element's sites, in the structure's order.", "Our list of phases has no other structure of this formula, so none was compared.", "The gap in r²SCAN is typically 20 to 30% too narrow, by our tests."], "values": {"formation_energy_eV_per_atom": -1.873, "energy_above_hull_meV_per_atom": 4, "cohesive_energy_eV_per_atom": 4.24, "band_gap_eV": 2.11, "gap_is_direct": false, "least_direct_gap_eV": 2.22, "density_g_per_cm3": 4.31, "volume_Å3_per_atom": 20.87, "magnetic_order": "none", "dimensions_of_bonding": 3, "is_polar": false, "nearest_neighbours_Å": {"Sr–N": 2.59, "Sr–F": 2.77, "Sr–Cl": 3.12}, "neighbours": {"Sr1": "3 N at 2.59 Å and 3 F at 2.77 Å [SrN₃F₃ octahedron, angles 88 to 95°]", "Sr2": "3 N at 2.59 Å and 3 Cl at 3.12 Å [SrN₃Cl₃ octahedron, angles 76 to 95°]", "N": "6 Sr at 2.59 Å", "Cl": "6 Sr at 3.12 Å", "F": "6 Sr at 2.77 Å"}, "shortest_distances_of_other_pairs_Å": {"Sr–Sr": 3.49}, "lowest_mixture_of_other_formulas": [{"formula": "Sr2NCl", "space_group": "R-3m", "share_of_atoms": 0.5, "formation_energy_eV_per_atom": -1.68, "structure_is_from": "the Materials Project"}, {"formula": "Sr2NF", "space_group": "R-3m", "share_of_atoms": 0.5, "formation_energy_eV_per_atom": -2.072, "structure_is_by_analogy": true}], "energy_above_that_mixture_meV_per_atom": 4}, "structure": {"cell": {"a": 3.831, "c": 39.414}, "sites": [["Sr", "6c", 0, 0, 0.1244], ["Sr", "6c", 0, 0, 0.3891], ["N", "6c", 0, 0, 0.2433], ["Cl", "3a", 0, 0, 0], ["F", "3b", 0, 0, 0.5]], "relaxed_in": "r²SCAN", "before_relaxation": {"source": "a calculated one, made by putting other elements into a structure from the Materials Project or the Crystallography Open Database and relaxing it with the learned potential PET-OMat", "space_group": "R-3m", "cell": {"a": 3.856, "c": 39.931}, "sites": [["Sr", "6c", 0, 0, 0.1237], ["Sr", "6c", 0, 0, 0.3889], ["N", "6c", 0, 0, 0.2436], ["Cl", "3a", 0, 0, 0], ["F", "3b", 0, 0, 0.5]]}}, "notes_on_the_results": {"notes": ["Through its 3 N and 3 F, Sr1 shares edges with 12 Sr, and corners with 6 Sr (Sr–N/F–Sr 180°). Through its 3 N and 3 Cl, Sr2 shares edges with 12 Sr, and corners with 6 Sr (Sr–N/Cl–Sr 180°).", "The formation energy is relative to fcc Sr (ferromagnetic in r²SCAN, unlike the real metal; the moments lower that metal by about 8 meV per Sr atom), N₂ molecules, Cl₂ molecules and F₂ molecules.", "No moments survive from a start with parallel spins.", "The band gap is indirect, from the zone-boundary point k = (0, 0.5, 1) to Γ. The least direct gap lies at the zone-boundary point k = (0, 0.5, 1). Here k is in the reciprocal axes of the conventional cell."]}, "run_times": {"relaxation_and_ground_state": ["The learned potential PET-MAD, first guess at the structure, which DFT may not use (8 atoms): 14 s on 4 vCPUs (AMD EPYC).", "r²SCAN single point, 2 runs (8 atoms): 7 s (64 k-points, spin-polarised) and 9 s (256 k-points) on 4 vCPUs (Intel Xeon).", "r²SCAN relaxation (8 atoms, 64 k-points, 5 steps): 11 s on 4 vCPUs (Intel Xeon).", "r²SCAN single point with band energies, 2 runs (8 atoms, 64 k-points): 7 s (bands at 8 k-points) and 11 s (bands at 59 k-points) on 4 vCPUs (Intel Xeon).", "Together these used 3.9 vCPU-minutes."]}}